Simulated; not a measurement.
{"material": "amorphous SiO₂/largely crystalline HfO₂ with an oxide layer of 75% V and 25% Sn", "family": "dipole layers between amorphous silica and largely crystalline hafnia", "design": {"dopant": "Sn", "codopant": "V", "share": 75}, "added_cations_1e14_per_cm2": {"Sn": 1.81, "V": 5.44}, "method": "Learned potentials made this structure. NEP89 quenched the two films, and PET-MAD relaxed them, and then, with every mass set to 25 u, melted the middle of the stack at 5000 K, held it at 3200 K for 4.5 ps, cooled it to 1400 K in 9 ps and then to 100 K, and relaxed it. r²SCAN at 500 eV (PAW, Γ point, dipole correction) then relaxed it for up to 12 steps, towards 0.12 eV/Å. Atoms tagged 0 stayed where the potentials put them, and those tagged 2 moved as one body. The undoped stacks' and crystalline oxides' values were calculated beforehand in the DFT code, with the same PAW files. A threshold shift is the vacuum step of a blank, which is the same stack with a layer of HfO₂, less this stack's.", "check_against_measurements": "This method missed its check: for six elements, differences between mean shifts were 0.32 V off, where 0.25 was allowed and predicting no change gives 0.44. That supports a large change's direction, and not its size. The other quantities are unchecked. No measured shift was compared for Sn. No measured shift was compared for V.", "limits": "There is no silicon channel, gate metal or fixed charge, and the layer was put at the interface by hand. The potentials have no explicit long-range electrostatics. PET-MAD's energies favour large dipoles more than r²SCAN's do, so it probably exaggerates differences between layers. The slab's free faces can set its gap. The melt's height is fixed by an assumed volume for each oxide, which the added thickness mostly repeats.", "note": "This is one small glass. Its step scatters from glass to glass by 0.6 to 1.2 V, depending on the layer, so only the mean of many is a prediction. A state's shares are as the DFT code divides it among the atoms, and another division would give other shares.", "zero_of_the_shifts": "The blank only adds HfO₂ to HfO₂, which should shift nothing, yet its vacuum step lies 0.26 ± 0.05 V from that of the stack with no layer, for an unknown cause. So the zero of these shifts is unsure by about that much, and those from the blank were mostly more negative than the measured ones. This layer's mean shift is negative from the blank and positive from the stack with no layer, so the calculation doesn't show which way it moves a threshold.", "threshold_shift_of_all_cells_V": {"mean": -0.144, "standard_error": 0.078, "cells": 119, "mean_from_the_stack_with_no_layer": 0.134}, "r2SCAN": {"vacuum_step_hafnia_less_silica_eV": -1.58, "slab_gap_eV": 2.086, "highest_filled_state_shares": {"Si": 0.0, "O": 0.96, "Hf": 0.04, "V": 0.0, "Sn": 0.0}, "lowest_empty_state_shares": {"Si": 0.0, "O": 0.28, "Hf": 0.03, "V": 0.69, "Sn": 0.0}, "threshold_shift_V": -0.025, "largest_force_left_eV_per_angstrom": 0.109, "dopants": {"Sn": {"effective_coordination_number": 5.26, "oxygen_bond_angstrom": 2.058, "share_of_its_oxygens_on_Si": 0.2, "share_of_its_oxygens_on_Hf": 0.6}, "V": {"effective_coordination_number": 3.75, "oxygen_bond_angstrom": 1.73, "share_of_its_oxygens_on_Si": 0.36, "share_of_its_oxygens_on_Hf": 0.4}}, "Si_O_Si_bridges": 41, "oxygens_on_one_Si": 14, "O_O_bonds": 0}, "structure_from_the_learned_potentials": {"cell_angstrom": [10.5, 10.5, 30.0], "elements": "Si Si O O Si O O Si O Si Si Si O O O O Si Si O O O O Si O O O O O Si O Si O O O O O Si O Si O Si O O O O O O O O O Si O Si Si Si Si O Si O O O O O Si Si O O O O O O Si O Hf O Hf O O O O O O O O O Hf O Hf Hf O O O O O O Hf Hf O Hf Hf O O O O O O Hf Hf O Hf Hf Hf O O Hf O Hf O O Hf O Hf O O Hf Hf O Hf O O O O O O Hf O O O O Hf O Hf O O O V O O O O V O Sn O Sn V O O O O O O O V O O O O O V V", "tags": "011000010001101000101101010110100101011010111000000101110001111011010101222121111121211212211212111121122221112122212222222212112221112211221111111111111111111111111111111", "positions_angstrom": [[4.136, 7.156, 6.537], [6.559, 8.812, 16.203], [5.764, 3.9, 13.138], [8.192, 3.64, 8.855], [0.783, 10.255, 6.189], [3.46, 0.611, 9.221], [5.888, 6.121, 8.755], [2.819, 6.557, 10.895], [10.328, 5.417, 8.133], [1.398, 2.364, 6.682], [1.23, 7.497, 6.108], [3.287, 1.067, 15.942], [5.334, 5.004, 15.488], [1.045, 3.868, 6.258], [2.49, 2.786, 10.171], [9.166, 0.664, 9.054], [3.33, 0.616, 7.613], [4.938, 7.411, 9.152], [5.129, 6.434, 13.233], [4.761, 0.127, 7.074], [3.423, 7.91, 14.731], [4.616, 9.346, 12.751], [5.347, 4.935, 7.733], [5.581, 1.321, 12.764], [4.253, 4.158, 8.642], [2.751, 7.397, 17.334], [7.31, 9.97, 7.29], [1.606, 6.581, 9.867], [5.979, 2.731, 12.046], [4.71, 5.647, 6.417], [8.531, 3.514, 10.449], [0.608, 2.029, 8.063], [0.932, 1.259, 5.553], [1.037, 0.65, 10.27], [3.703, 7.352, 8.095], [3.351, 5.037, 11.008], [5.804, 9.42, 7.358], [4.984, 2.964, 10.802], [8.147, 7.355, 14.264], [8.168, 1.87, 6.908], [10.449, 1.543, 9.48], [9.794, 10.191, 6.785], [3.146, 0.814, 11.87], [7.45, 2.702, 11.366], [0.301, 5.849, 12.397], [0.265, 6.257, 5.664], [1.03, 7.616, 7.737], [5.348, 8.243, 6.29], [2.071, 10.156, 7.207], [5.714, 8.797, 8.862], [7.937, 3.423, 7.281], [0.377, 9.824, 12.944], [8.584, 0.428, 7.532], [2.553, 1.181, 10.435], [3.771, 3.763, 10.129], [9.441, 6.29, 11.603], [6.418, 3.913, 7.105], [10.377, 4.962, 6.571], [2.784, 7.264, 5.68], [4.193, 7.407, 10.562], [8.458, 7.087, 12.657], [8.652, 4.962, 11.118], [8.044, 5.948, 15.082], [0.256, 6.779, 8.902], [4.251, 0.407, 12.974], [9.949, 2.724, 10.458], [2.973, 2.084, 6.984], [9.695, 7.096, 10.126], [0.846, 8.879, 5.337], [9.357, 8.404, 14.707], [8.918, 4.305, 6.326], [4.844, 4.975, 13.951], [3.646, 0.385, 24.598], [10.265, 7.382, 23.135], [6.132, 2.133, 22.835], [4.456, 7.638, 18.552], [6.129, 5.632, 22.842], [0.193, 7.523, 17.309], [5.613, 7.407, 21.117], [5.297, 0.598, 21.042], [3.234, 4.717, 13.811], [8.385, 5.261, 17.894], [0.88, 9.131, 22.843], [4.635, 1.983, 16.245], [0.878, 5.634, 22.848], [8.946, 7.292, 18.279], [3.383, 2.227, 19.282], [2.352, 2.134, 24.227], [4.163, 0.319, 19.44], [8.894, 3.882, 24.604], [8.855, 2.138, 22.639], [5.66, 9.181, 19.208], [0.637, 9.436, 19.072], [3.608, 2.14, 22.643], [3.107, 9.02, 19.31], [10.265, 3.883, 23.132], [1.815, 2.409, 20.724], [7.836, 0.374, 20.765], [6.576, 5.609, 20.677], [6.85, 2.087, 20.414], [6.13, 9.132, 22.84], [3.592, 0.547, 14.453], [5.372, 3.787, 20.833], [3.606, 9.131, 22.646], [3.643, 3.882, 24.601], [8.852, 5.632, 22.647], [2.351, 5.632, 24.232], [1.584, 9.198, 20.775], [6.543, 10.488, 16.416], [7.071, 8.942, 20.603], [2.351, 9.131, 24.23], [9.554, 0.394, 19.405], [8.894, 0.385, 24.594], [8.892, 7.383, 24.605], [7.6, 9.131, 24.228], [7.921, 6.984, 20.101], [10.268, 0.383, 23.126], [6.453, 3.881, 24.653], [3.603, 5.632, 22.645], [7.602, 2.134, 24.224], [3.643, 7.382, 24.6], [5.018, 0.383, 23.129], [6.455, 0.385, 24.653], [1.203, 3.881, 24.659], [1.498, 5.841, 17.108], [7.6, 5.631, 24.23], [2.902, 4.651, 17.667], [1.634, 9.089, 17.37], [1.205, 0.384, 24.653], [1.202, 7.385, 24.663], [6.452, 7.383, 24.656], [0.858, 3.542, 13.606], [1.919, 1.943, 15.996], [6.839, 8.33, 14.651], [5.014, 3.882, 23.128], [8.854, 9.129, 22.645], [2.559, 0.467, 20.791], [0.432, 7.304, 21.059], [0.88, 2.134, 22.84], [5.015, 7.38, 23.129], [7.324, 2.686, 16.084], [9.516, 3.733, 19.179], [8.373, 2.038, 18.94], [0.132, 4.03, 21.006], [2.554, 4.294, 20.493], [3.99, 7.773, 13.275], [1.044, 5.61, 15.206], [5.268, 5.847, 19.084], [2.54, 7.146, 12.389], [5.928, 3.622, 17.867], [0.175, 1.779, 16.285], [3.217, 0.029, 17.212], [7.054, 4.742, 16.428], [10.13, 3.214, 16.995], [4.219, 4.039, 18.997], [10.394, 9.811, 14.439], [1.261, 9.55, 15.47], [0.068, 0.15, 21.115], [7.742, 8.052, 17.017], [0.396, 2.15, 19.393], [2.568, 6.636, 19.931], [5.876, 1.345, 18.688], [10.403, 0.517, 17.379], [6.197, 1.723, 16.927], [0.376, 5.466, 18.932], [9.912, 1.068, 14.878], [5.222, 8.144, 16.813], [8.591, 9.124, 19.197], [7.889, 3.995, 20.423], [1.295, 5.752, 20.499], [1.422, 5.008, 13.617]]}, "structure_after_r2SCAN": {"cell_angstrom": [10.5, 10.5, 30.0], "elements": "Si Si O O Si O O Si O Si Si Si O O O O Si Si O O O O Si O O O O O Si O Si O O O O O Si O Si O Si O O O O O O O O O Si O Si Si Si Si O Si O O O O O Si Si O O O O O O Si O Hf O Hf O O O O O O O O O Hf O Hf Hf O O O O O O Hf Hf O Hf Hf O O O O O O Hf Hf O Hf Hf Hf O O Hf O Hf O O Hf O Hf O O Hf Hf O Hf O O O O O O Hf O O O O Hf O Hf O O O V O O O O V O Sn O Sn V O O O O O O O V O O O O O V V", "tags": "011000010001101000101101010110100101011010111000000101110001111011010101222121111121211212211212111121122221112122212222222212112221112211221111111111111111111111111111111", "positions_angstrom": [[4.136, 7.156, 6.537], [6.764, 8.975, 15.938], [5.855, 3.88, 13.135], [8.192, 3.64, 8.855], [0.783, 10.255, 6.189], [3.46, 0.611, 9.221], [5.888, 6.121, 8.755], [2.805, 6.535, 10.873], [10.328, 5.417, 8.133], [1.398, 2.364, 6.682], [1.23, 7.497, 6.108], [3.549, 1.183, 15.744], [5.578, 5.221, 15.371], [1.045, 3.868, 6.258], [2.511, 2.783, 10.165], [9.166, 0.664, 9.054], [3.33, 0.616, 7.613], [4.938, 7.411, 9.152], [5.283, 6.444, 13.027], [4.761, 0.127, 7.074], [3.692, 7.99, 14.558], [4.735, 9.34, 12.483], [5.347, 4.935, 7.733], [5.705, 1.301, 12.626], [4.253, 4.158, 8.642], [3.089, 7.516, 17.088], [7.31, 9.97, 7.29], [1.603, 6.553, 9.849], [6.059, 2.753, 11.999], [4.71, 5.647, 6.417], [8.593, 3.544, 10.423], [0.608, 2.029, 8.063], [0.932, 1.259, 5.553], [1.044, 0.653, 10.264], [3.703, 7.352, 8.095], [3.32, 5.017, 11.012], [5.804, 9.42, 7.358], [5.034, 3.022, 10.792], [8.308, 7.505, 14.066], [8.168, 1.87, 6.908], [10.455, 1.539, 9.471], [9.794, 10.191, 6.785], [3.189, 0.841, 11.852], [7.528, 2.737, 11.344], [0.351, 5.919, 12.313], [0.265, 6.257, 5.664], [1.03, 7.616, 7.737], [5.348, 8.243, 6.29], [2.071, 10.156, 7.207], [5.714, 8.797, 8.862], [7.937, 3.423, 7.281], [0.545, 9.77, 12.603], [8.584, 0.428, 7.532], [2.556, 1.184, 10.426], [3.785, 3.76, 10.127], [9.498, 6.34, 11.514], [6.418, 3.913, 7.105], [10.377, 4.962, 6.571], [2.784, 7.264, 5.68], [4.176, 7.395, 10.555], [8.518, 7.21, 12.477], [8.716, 5.002, 11.062], [8.286, 6.102, 14.89], [0.256, 6.779, 8.902], [4.39, 0.384, 12.823], [10.001, 2.748, 10.434], [2.973, 2.084, 6.984], [9.701, 7.171, 10.068], [0.846, 8.879, 5.337], [9.516, 8.565, 14.476], [8.918, 4.305, 6.326], [4.999, 5.05, 13.874], [4.066, 0.532, 24.225], [10.685, 7.53, 22.762], [6.552, 2.28, 22.462], [4.815, 7.732, 18.32], [6.549, 5.779, 22.469], [0.519, 7.649, 17.06], [5.937, 7.538, 20.711], [5.711, 0.705, 20.682], [3.394, 4.817, 13.815], [8.695, 5.388, 17.617], [1.3, 9.278, 22.469], [4.87, 2.145, 15.98], [1.298, 5.78, 22.475], [9.229, 7.438, 17.92], [3.746, 2.32, 18.945], [2.772, 2.281, 23.854], [4.52, 0.407, 19.116], [9.314, 4.029, 24.23], [9.275, 2.285, 22.266], [6.062, 9.316, 18.846], [1.089, 9.731, 18.666], [4.028, 2.287, 22.27], [3.529, 9.065, 19.163], [10.685, 4.03, 22.759], [2.136, 2.472, 20.334], [8.224, 0.532, 20.39], [6.957, 5.741, 20.308], [7.208, 2.233, 20.035], [6.55, 9.279, 22.466], [3.86, 0.477, 14.342], [5.745, 3.922, 20.491], [4.026, 9.278, 22.273], [4.063, 4.029, 24.228], [9.272, 5.779, 22.273], [2.771, 5.778, 23.858], [1.936, 9.372, 20.412], [6.782, 10.646, 16.065], [7.44, 9.117, 20.246], [2.771, 9.278, 23.857], [9.914, 0.562, 19.022], [9.314, 0.532, 24.22], [9.312, 7.53, 24.232], [8.02, 9.278, 23.854], [8.278, 7.139, 19.766], [10.688, 0.53, 22.753], [6.873, 4.028, 24.28], [4.023, 5.779, 22.272], [8.022, 2.281, 23.85], [4.062, 7.529, 24.227], [5.438, 0.53, 22.755], [6.875, 0.532, 24.28], [1.623, 4.028, 24.286], [1.869, 5.946, 16.865], [8.02, 5.778, 23.857], [3.27, 4.715, 17.322], [1.953, 9.161, 16.968], [1.625, 0.531, 24.28], [1.622, 7.532, 24.289], [6.872, 7.53, 24.282], [1.053, 3.648, 13.477], [2.162, 2.016, 15.728], [6.995, 8.456, 14.399], [5.434, 4.029, 22.754], [9.274, 9.276, 22.272], [2.969, 0.599, 20.493], [0.918, 7.444, 20.676], [1.3, 2.282, 22.466], [5.435, 7.528, 22.756], [7.563, 2.83, 15.713], [9.853, 3.877, 18.813], [8.71, 2.196, 18.578], [0.506, 4.151, 20.643], [2.928, 4.344, 20.185], [4.147, 7.782, 13.073], [1.184, 5.746, 15.034], [5.681, 5.925, 18.688], [2.587, 7.091, 12.392], [6.301, 3.676, 17.6], [0.386, 1.904, 15.877], [3.495, 0.144, 17.008], [7.345, 4.848, 16.171], [10.343, 3.337, 16.574], [4.568, 4.137, 18.68], [10.602, 9.9, 14.102], [1.489, 9.635, 15.114], [0.476, 0.391, 20.736], [7.97, 8.243, 16.747], [0.763, 2.308, 18.941], [2.985, 6.601, 19.504], [6.224, 1.426, 18.334], [10.499, 0.664, 16.95], [6.463, 1.859, 16.596], [0.759, 5.532, 18.605], [10.181, 1.179, 14.433], [5.44, 8.323, 16.555], [9.025, 9.247, 18.889], [8.258, 4.129, 20.096], [1.707, 5.816, 20.172], [1.589, 5.129, 13.473]]}, "run_times": ["melt and quench of 2 cells with the learned potential PET-MAD, 64 runs (171 atoms): 2,137 to 6,844 s each on 4 vCPUs (AMD EPYC, Intel Xeon).", "r²SCAN relaxation, 128 runs (171 atoms): 112 to 1,856 s each on 16 vCPUs (AMD EPYC, Intel Xeon).", "HSE06 single point, 4 runs (171 atoms): 634 to 1,281 s each on 16 vCPUs (AMD EPYC, Intel Xeon)."]}